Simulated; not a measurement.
{"formula": "Ru2CrSb", "space_group": "Fm-3m", "property": "relaxed structure and formation energy", "method": {"name": "r²SCAN", "program": "dft", "known_error": "On magnetic metals in our tests, it missed measured formation enthalpies by 0.08 eV per atom and volumes by 2% on average. Its competing phases and elements may have used any of our builds. Put on one zero, their energies agreed within 0.13 meV per atom in nine of ten, but about one magnetic run in fifty ended in another state."}, "notes": ["A learned potential took the relaxation's first steps, and DFT finished it. No distortion of lower symmetry was looked for, except any that an order of spins or orbitals brings, so the crystal may be unstable against one.", "The values with spin–orbit coupling rest on a further run, with no atom moved and the spins started along c. All the others leave it out.", "The hull is built from a list of measured and predicted phases of these elements, in the same method. Most of those were relaxed by a learned potential and then loosely by DFT, which in a few left the potential's cell as it was.", "In our tests the cohesive energies of 22 transition metals missed by 0.4 eV per atom on average, and a compound carries its elements' errors in proportion.", "The states at the Fermi level are averaged over about 0.1 eV.", "Our list of phases has no other structure of this formula, so none was compared.", "r²SCAN puts the magnetic metals Cr, Fe and Co too low in energy beside many of their compounds, so one that has been made can seem unstable, most of all where that element is among its competing phases. In our tests, the formation energies of CoSb, Co₂P, Zr₂Co, HfCo₂, FeGe, FeSi and Cr₃Si lay about 0.1 to 0.2 eV per atom above measured ones, but those of Pt's alloys with Cr or Fe (CrPt₃, FePt, FePt₃ and Fe₃Pt) lay about as far below.", "r²SCAN can give a metal moments that are too large, or that the real one lacks, and can choose the wrong order."], "caution": "Some of these results are doubtful; see the notes after them.", "structure": {"cell": {"a": 6.208}, "sites": [["Ru", "8c", 0.25, 0.25, 0.25], ["Cr", "4a", 0, 0, 0], ["Sb", "4b", 0.5, 0.5, 0.5]], "relaxed_in": "r²SCAN", "before_relaxation": {"source": "a calculated one from the Alexandria database", "space_group": "Fm-3m", "cell": {"a": 6.243}, "sites": [["Ru", "8c", 0.25, 0.25, 0.25], ["Cr", "4a", 0, 0, 0], ["Sb", "4b", 0.5, 0.5, 0.5]]}}, "values": {"formation_energy_eV_per_atom": -0.103, "energy_above_hull_meV_per_atom": 4, "cohesive_energy_eV_per_atom": 4.76, "band_gap_eV": 0.0, "states_at_fermi_level_per_eV_per_atom": 0.77, "unenhanced_sommerfeld_coefficient_mJ_per_K2_per_mol_of_atoms": 1.81, "density_g_per_cm3": 10.44, "volume_Å3_per_atom": 14.95, "magnetic_order": "antiferromagnetic", "kind_of_order_is_decided_in_this_method": true, "net_moment_μB_per_formula_unit": 0.0, "formation_energy_with_spin_orbit_eV_per_atom": -0.097, "band_gap_with_spin_orbit_eV": 0.0, "states_at_fermi_level_with_spin_orbit_per_eV_per_atom": 0.77, "dimensions_of_bonding": 3, "is_polar": false, "nearest_neighbours_Å": {"Ru–Cr": 2.69, "Ru–Sb": 2.69}, "neighbours": {"Ru": "4 Sb at 2.69 Å, 4 Cr at 2.69 Å and 6 Ru at 3.10 Å", "Cr": "8 Ru at 2.69 Å and 6 Sb at 3.10 Å", "Sb": "8 Ru at 2.69 Å and 6 Cr at 3.10 Å"}, "lowest_mixture_of_other_formulas": [{"formula": "RuSb2", "space_group": "Pnnm", "share_of_atoms": 0.375, "formation_energy_eV_per_atom": -0.286, "structure_is_from": "the Materials Project"}, {"formula": "Ru", "share_of_atoms": 0.375}, {"formula": "Cr", "share_of_atoms": 0.25}], "energy_above_that_mixture_meV_per_atom": 4}, "notes_on_the_results": {"notes": ["The formation energy is relative to hcp Ru, antiferromagnetic bcc Cr and rhombohedral Sb.", "The relaxed crystal is itself among the listed phases, one built by analogy with a form of Ru₂MnSb.", "In its magnetic order, a distortion strains the crystal by up to 0.2% and shifts atoms by up to 0.03 Å, which is averaged out in the structure that is given."]}, "run_times": {"relaxation_and_ground_state": ["The learned potential PET-OMat, first guess at the structure, which DFT may not use (4 atoms): 9 s on 4 vCPUs (Intel Xeon).", "r²SCAN single point, 7 runs: from 4 s (4 atoms, 9×9×9 k-mesh, light settings) to 16 s (8 atoms, 512 k-points, spin-polarised, light settings) on 4 vCPUs (AMD EPYC), summing to 63 s.", "r²SCAN single point, 2 runs (spin-polarised): 8 s (8 atoms, 864 k-points) and 11 s (16 atoms, 256 k-points, light settings) on 16 vCPUs (AMD EPYC).", "r²SCAN relaxation (4 atoms, 9×9×9 k-mesh, spin-polarised, 5 steps): 9 s on 4 vCPUs (AMD EPYC).", "r²SCAN relaxation, 3 runs (spin-polarised): from 9 s (4 atoms, 15×15×15 k-mesh, 4 steps) to 11 s (8 atoms, 288 k-points, 5 steps) on 16 vCPUs (AMD EPYC), summing to 31 s.", "r²SCAN single point with band energies (8 atoms, 864 k-points, bands at 180 k-points, spin-polarised): 16 s on 16 vCPUs (AMD EPYC).", "r²SCAN single point with density of states (8 atoms, 196 k-points, 1,568-point k-mesh for the density of states, spin-polarised): 9 s on 16 vCPUs (AMD EPYC).", "r²SCAN+SOC single point with density of states (8 atoms, 196 k-points, 1,568-point k-mesh for the density of states): 65 s on 16 vCPUs (AMD EPYC).", "Together these used 43 vCPU-minutes."]}}